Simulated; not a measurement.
{"formula": "La3Ga4Al7", "space_group": "C2/m", "property": "plasma frequency and Fermi velocity", "method": {"name": "r²SCAN", "program": "The DFT code and BoltzTraP2 26.3.1", "known_error": "In our tests on 28 metals, its plasma frequencies missed the measured ones by 13% in the median and were mostly too high, most of all in the magnets Fe and FeSn, at 1.7 and 2.6 times the measured."}, "notes": ["BoltzTraP2 interpolated the bands from 11776 irreducible k-points. The sums over the Fermi surface are at 300 K, without spin–orbit coupling. The plasma frequency is Drude's, unscreened. All electrons are taken to have one mean free path λ, which isn't calculated. Correlations that make electrons heavier are left out."], "structure": {"cell": {"a": 16.401, "b": 4.367, "c": 10.017, "beta": 126.72}, "sites": [["La", "2a", 0, 0, 0], ["La", "4i", 0.3175, 0, 0.3141], ["Ga", "4i", 0.1341, 0, 0.8595], ["Ga", "4i", 0.3355, 0, 0.7118], ["Al", "2c", 0, 0, 0.5], ["Al", "4i", 0.146, 0, 0.4164], ["Al", "4i", 0.3326, 0, 0.9727], ["Al", "4i", 0.4949, 0, 0.7124]], "relaxed_in": "r²SCAN", "starting_structure": "a calculated one from the Alexandria database"}, "values": {"plasma_frequency_eV": 3.56, "rms_fermi_velocity_1e5_m_per_s": 6.21, "resistivity_times_mean_free_path_1e-16_ohm_m2": 25.8, "lowest_plasma_frequency_eV": 3.21, "highest_plasma_frequency_eV": 3.74, "resistivity_times_mean_free_path_along_best_axis_1e-16_ohm_m2": 22.9, "resistivity_times_mean_free_path_along_worst_axis_1e-16_ohm_m2": 30.2}, "ground_state": {"method": "r²SCAN", "program": "dft", "energy_above_hull_meV_per_atom": 33, "magnetic_order": "none"}, "notes_on_the_results": {"notes": ["The plasma frequency is 3.74 eV at 7° from the normal to the ab plane, 3.69 at 7° from a and 3.21 along b, with a root mean square of 3.56. On their own k-mesh, these sums have 0.26 states per eV and atom at the Fermi level.", "The resistivity times λ is 22.9 × 10⁻¹⁶ Ω m² at 3° from c, 25.3 at 3° from the normal to the bc plane and 30.2 along b, with a harmonic mean of 25.8."]}, "run_times": {"this_property": ["r²SCAN single point with band energies, 19 runs (14 atoms, 160 k-points): from 14 s (bands at 85 k-points) to 70 s (bands at 1,682 k-points) on 16 vCPUs (AMD EPYC), summing to 13 min.", "BoltzTraP2, band interpolation and Boltzmann transport, 4 runs (14 atoms, 7 bands): from 3 s (85 irreducible k-points) to 10 s (1,412 irreducible k-points) on 4 vCPUs (AMD EPYC), summing to 22 s.", "BoltzTraP2, band interpolation and Boltzmann transport, 2 runs (14 atoms, 7 bands): 53 s (4,236 irreducible k-points) and 6.3 min (11,776 irreducible k-points) on 32 vCPUs.", "Together these used 7.4 vCPU-hours."]}}